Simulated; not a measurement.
{"material": "ZrSSe (S–Zr–Se from the bottom) on ZrSe₂, antiparallel", "series": ["One layer on ZrSe₂, antiparallel, on a common lattice: the upper layer changes", "ZrSSe (S–Zr–Se from the bottom) on one layer, antiparallel, on a common lattice: the lower layer changes"], "method": "Plane-wave PAW DFT in VASP, with static nuclei and a dipole correction, for a free-standing stack. It's relaxed in r²SCAN+rVV10 at 380 eV and 12×12 k-points, and again in each of rev-vdW-DF2, optB86b-vdW and LDA, on that method's own lattice. The layers are strained to one lattice, at which their tensions cancel, so there is no moiré. HSE06-D3(BJ) gives single points on the r²SCAN+rVV10 structures, at 350 eV and 9×9 k-points. Levels are generalised Kohn–Sham ones, on the mesh and the lines of symmetry, or for HSE06 on its mesh and at the main method's edges and valleys. Spin–orbit coupling is left out unless it's named, and starts with spin were tried in r²SCAN+rVV10. Each layer's type of structure is assumed, and it may never have been made in that form. The whole upper layer is shifted along the cell's long diagonal, and at each shift only its mean place in the plane is held. Each stacking keeps its symmetry, which in the hollows is threefold. Barriers and stresses are read from a Fourier series through those energies and slopes. Real bilayers switch by moving their walls, so the barrier gives no coercive field. Where a gap is closed, or so small that the smearing lets charge cross it, those k-points are too few. So unless a doubt says otherwise, the levels there, and any step and moved electrons, are from single points with 30×30 k-points and a smearing of 0.01 eV. Two hollows whose steps are subtracted share those settings. A stacking's energy is also from those points if both it and the first hollow have one. The structures, modes, binding energies, sliding curves and barriers keep the usual settings. The FFT grids are set by hand, so that compared runs share them, and VASP warns wherever one is under its accurate size.", "definitions": "In the eclipsed stacking the facing anions lie over each other, and the hollow ones are a third and two thirds of the cell's long diagonal from it. A stacking's letters are its planes' sites from the bottom, with capitals for the anions and a space between layers. Two layers are parallel if the sites run the same way from the first plane of each to its second. The binding energy is against the layers alone on the same lattice, per area of one interface, and a spacing is between the facing planes of atoms. The potential's step is the electrostatic potential in the vacuum above less that below, and so is positive where the dipole points up. An electron's vacuum level is that much higher below than above. The polarisation is the dipole per area, which is ε₀ times the step. The moved electrons are those that cross the middle of a gap as the layers are put together.", "known_errors": ["Against measurements, r²SCAN+rVV10's mean absolute error, as a share of their mean, is 16% for the steps of BN's and four dichalcogenides' parallel stacks of 2 to 6 layers (chiefly Wang et al., arXiv:2108.07659, and Cao et al., arXiv:2407.20303; 14 values, mostly too low; 18% in changes between like cases, with 13 of 16 the right way; mark met); 2.8% for a BN bilayer's steps up to 1.7 GPa (arXiv:2609.30491; 5 values, mostly too high; 13% in changes between like cases, with 10 of 10 the right way; mark met); 6% for the splittings at K between the layers of WSe₂ (2 values; 36% in changes between like cases, with 1 of 1 the right way; mark met); 7% for bilayers' shear modes (10 values, mostly too low; 29% in changes between like cases, with 4 of 4 the right way; mark met); 6% for their breathing modes (7 values, mostly too low; 48% in changes between like cases, with 5 of 5 the right way; mark met); 51% for a shear wall's width in WS₂ (Weston et al., arXiv:1911.12664, who don't define it; 1 value, too high; mark missed); 0.3% for hexagonal layers' lattice constants, against their bulk crystals' (11 values, mostly too high; 2.2% in changes between like cases, with 53 of 53 the right way; mark met); 1.6% for the distances between layers' middles, against their bulk crystals' (13 values, mostly too high; 3.4% in changes between like cases, with 67 of 67 the right way; mark met). The marks are our own, and were set beforehand.", "Barriers and binding energies weren't checked against measurements. In an early sample of these bilayers, the bridge's energy differs from the RPA's by 6% (40 cases, and 30% at worst) in r²SCAN+rVV10, and by 77% (40 cases, mostly above, and 124% at worst) in HSE06-D3(BJ). Neither the RPA nor HSE06-D3(BJ) has its own spacings, on which that energy depends steeply.", "The LDA has no long-range dispersion. Its binding energies in an early sample of bilayers differ from r²SCAN+rVV10's by 34% (144 cases, mostly below, and 50% at worst).", "In an early sample, Quantum ESPRESSO differs from VASP by 7% (47 cases, mostly below, and at worst −9.9 against +1.9 mV) in the step, and 11% (56 cases, mostly below, and 18% at worst) in the bridge's energy. Each such percentage is the sum of the differences' sizes over the sum of the values'. A later case can differ by more than the sample's worst.", "A Janus layer's own step differs between the codes through Quantum ESPRESSO's potentials, which were made for PBE. In one MoSSe layer its step is 11% under VASP's with PseudoDojo's and 5% over with SG15's, while harder potentials move VASP's by under 2%.", "Band edges and gaps weren't checked against measurements. These methods' gaps, HSE06's included, are usually under a free layer's quasiparticle gap."], "doubts": ["Some of these results are doubtful; see the notes after them."], "layers_from_the_bottom": [{"layer": "ZrSe₂", "structure": "octahedral (T)", "r²SCAN+rVV10": {"own_lattice_constant_A": 3.791, "strain_percent": -0.8, "size_of_its_own_step_V": 0.0}}, {"layer": "ZrSSe (S–Zr–Se from the bottom)", "structure": "octahedral (T)", "r²SCAN+rVV10": {"own_lattice_constant_A": 3.733, "strain_percent": 0.75, "size_of_its_own_step_V": 0.086}}], "symmetry": "The two hollow stackings aren't related by symmetry, so they can differ in energy, and their dipoles needn't be opposite.", "lattice_constant_A": {"r²SCAN+rVV10": 3.761, "rev-vdW-DF2": 3.74, "optB86b-vdW": 3.735, "LDA": 3.682}, "binding_energy_in_the_lower_hollow_meV_per_A2": {"r²SCAN+rVV10": 16.14, "LDA": 11.36}, "stackings": {"first hollow": {"sites": "AbC AcB", "spacing_A": {"r²SCAN+rVV10": 3.115, "rev-vdW-DF2": 3.027, "optB86b-vdW": 3.034, "LDA": 2.885}, "potential's_step_mV": {"r²SCAN+rVV10": -45.6, "rev-vdW-DF2": 6.6, "optB86b-vdW": 12.1, "LDA": 3.9, "HSE06-D3(BJ)": -45.9}, "upward_force_left_on_the_upper_layer_eV_per_A_per_cell": {"HSE06-D3(BJ)": -0.125}, "electrons_moved_up_1e12_per_cm2": {"r²SCAN+rVV10": [-0.54]}, "shear_mode_of_rigid_layers_per_cm": {"r²SCAN+rVV10": 13.9, "rev-vdW-DF2": 13.9, "optB86b-vdW": 13.9, "LDA": 13.7}, "breathing_mode_of_rigid_layers_per_cm": {"r²SCAN+rVV10": 31.8, "rev-vdW-DF2": 32.9, "optB86b-vdW": 32.6, "LDA": 34.8}, "gap_eV": {"r²SCAN+rVV10": 0.732, "LDA": 0.134, "HSE06": 1.081}, "valence_and_conduction_edges_against_the_vacuum_above_eV": {"r²SCAN+rVV10": [-5.976, -5.244], "LDA": [-5.611, -5.477], "HSE06": [-6.163, -5.082]}, "their_places": {"r²SCAN+rVV10": ["Γ, with 99% and 1% on the layers from the bottom", "M, with 91% and 9% on the layers from the bottom"], "rev-vdW-DF2 with spin–orbit coupling": ["Γ, with 99% and 1% on the layers from the bottom", "M, with 48% and 52% on the layers from the bottom"], "HSE06": ["Γ, with 99% and 1% on the layers from the bottom", "M, with 93% and 7% on the layers from the bottom"]}}, "second hollow": {"sites": "AbC BaC", "energy_over_the_first_hollow_meV_per_cell": {"r²SCAN+rVV10": -0.18, "rev-vdW-DF2": -0.58, "optB86b-vdW": -0.57, "LDA": -0.44, "HSE06-D3(BJ)": 1.53}, "spacing_A": {"r²SCAN+rVV10": 3.124, "rev-vdW-DF2": 3.04, "optB86b-vdW": 3.046, "LDA": 2.907}, "potential's_step_mV": {"r²SCAN+rVV10": -109.0, "rev-vdW-DF2": -90.8, "optB86b-vdW": -85.1, "LDA": -134.7, "HSE06-D3(BJ)": -92.8}, "upward_force_left_on_the_upper_layer_eV_per_A_per_cell": {"HSE06-D3(BJ)": -0.121}, "electrons_moved_up_1e12_per_cm2": {"r²SCAN+rVV10": [0.95]}, "shear_mode_of_rigid_layers_per_cm": {"r²SCAN+rVV10": 13.7, "rev-vdW-DF2": 13.7, "optB86b-vdW": 13.7, "LDA": 13.1}, "breathing_mode_of_rigid_layers_per_cm": {"r²SCAN+rVV10": 32.6, "rev-vdW-DF2": 33.9, "optB86b-vdW": 33.6, "LDA": 36.1}, "gap_eV": {"r²SCAN+rVV10": 0.73, "LDA": 0.145, "HSE06": 1.082}, "valence_and_conduction_edges_against_the_vacuum_above_eV": {"r²SCAN+rVV10": [-6.028, -5.297], "LDA": [-5.723, -5.578], "HSE06": [-6.2, -5.118]}, "their_places": {"r²SCAN+rVV10": ["Γ, with 99% and 1% on the layers from the bottom", "M, with 100% and 0% on the layers from the bottom"], "rev-vdW-DF2 with spin–orbit coupling": ["Γ, with 99% and 1% on the layers from the bottom", "M, with 99% and 1% on the layers from the bottom"], "HSE06": ["Γ, with 99% and 1% on the layers from the bottom", "M, with 100% and 0% on the layers from the bottom"]}}, "bridge": {"sites": "midway between the hollows", "energy_over_the_first_hollow_meV_per_cell": {"r²SCAN+rVV10": 12.41, "LDA": 10.48, "HSE06-D3(BJ)": 20.81}, "spacing_A": {"r²SCAN+rVV10": 3.2, "LDA": 2.976}, "potential's_step_mV": {"r²SCAN+rVV10": -77.5, "LDA": -75.8, "HSE06-D3(BJ)": -66.8}, "upward_force_left_on_the_upper_layer_eV_per_A_per_cell": {"HSE06-D3(BJ)": -0.117}}, "eclipsed": {"sites": "AbC CbA", "energy_over_the_first_hollow_meV_per_cell": {"r²SCAN+rVV10": 64.97, "optB86b-vdW": 63.1, "LDA": 49.02, "HSE06-D3(BJ)": 108.1}, "spacing_A": {"r²SCAN+rVV10": 3.624, "rev-vdW-DF2": 3.506, "optB86b-vdW": 3.509, "LDA": 3.355}, "potential's_step_mV": {"r²SCAN+rVV10": -92.7, "rev-vdW-DF2": -86.2, "optB86b-vdW": -80.0, "LDA": -131.3, "HSE06-D3(BJ)": -73.4}, "upward_force_left_on_the_upper_layer_eV_per_A_per_cell": {"HSE06-D3(BJ)": -0.103}}}, "sliding_between_the_hollows": {"change_in_the_step_from_the_first_to_the_second_mV": {"r²SCAN+rVV10": -63.4, "rev-vdW-DF2": -97.5, "optB86b-vdW": -97.2, "LDA": -138.7, "HSE06-D3(BJ)": -46.9}, "half_the_change_in_polarisation_pC_per_m": {"r²SCAN+rVV10": 0.281, "rev-vdW-DF2": 0.432, "optB86b-vdW": 0.43, "LDA": 0.614, "HSE06-D3(BJ)": 0.207}, "methods_agree_on_that_change's_sign": "yes", "methods_agree_on_the_lower_hollow": "no", "barrier_from_the_lower_hollow_meV_per_cell": {"r²SCAN+rVV10": 12.59, "LDA": 10.94}, "barrier_from_the_lower_hollow_meV_per_A2": {"r²SCAN+rVV10": 1.028, "LDA": 0.931}, "barrier_from_the_higher_hollow_meV_per_cell": {"r²SCAN+rVV10": 12.41, "LDA": 10.5}, "largest_shear_stress_out_of_the_lower_hollow_MPa": {"r²SCAN+rVV10": 235.0, "optB86b-vdW": 236.0, "LDA": 213.0}}, "r²SCAN+rVV10_along_the_long_diagonal": {"shift_from_the_eclipsed_stacking_A": [0.0, 1.086, 2.172, 2.714, 3.257, 3.8, 4.343, 5.429], "energy_meV_per_cell": [64.97, 39.08, 0.0, 7.07, 12.41, 6.8, -0.18, 38.82], "spacing_A": [3.624, 3.406, 3.115, 3.162, 3.2, 3.167, 3.124, 3.406], "potential's_step_mV": [-92.7, -77.6, -45.6, -54.9, -77.5, -100.6, -109.0, -95.3]}, "r²SCAN+rVV10_structure_in_the_second_hollow": {"cell_A": [[3.2573, -1.8806, 0.0], [3.2573, 1.8806, 0.0], [0.0, 0.0, 24.0]], "fractional_positions": {"Se": "0.0000 0.0000 0.3068; 0.6667 0.6667 0.4387; 0.6667 0.6667 0.6931", "Zr": "0.3333 0.3333 0.3727; 0.0000 0.0000 0.6261", "S": "0.3333 0.3333 0.5688"}}, "notes_on_the_results": {"doubts": ["In rev-vdW-DF2 with spin–orbit coupling and LDA the gap in the first hollow is under 0.15 eV, or closed (bands that overlap can show as a negative gap, or as a small positive one). So small a gap is rough, since the k-mesh and the smearing can move it by a few hundredths of an eV or more.", "In LDA the gap in the second hollow is under 0.15 eV, or closed (bands that overlap can show as a negative gap, or as a small positive one). So small a gap is rough, since the k-mesh and the smearing can move it by a few hundredths of an eV or more."]}, "run_times": ["r²SCAN+rVV10 relaxation in VASP, 15 runs (3 to 6 atoms): 46 to 355 s each on 8 vCPUs (AMD EPYC, Intel Xeon).", "r²SCAN+rVV10 relaxation in VASP, 6 runs (6 atoms): 356 to 635 s each on 16 vCPUs (AMD EPYC, Intel Xeon).", "r²SCAN+rVV10 single point and bands in VASP, 2 runs (6 atoms): 195 to 207 s each on 16 vCPUs (AMD EPYC).", "r²SCAN+rVV10 single points in VASP, 2 runs (6 atoms): 468 to 508 s each on 8 vCPUs (AMD EPYC, Intel Xeon).", "rev-vdW-DF2 relaxation in VASP, 18 runs (3 to 6 atoms): 30 to 551 s each on 8 vCPUs (AMD EPYC, Intel Xeon).", "rev-vdW-DF2 single point and bands in VASP, 2 runs (6 atoms): 100 to 136 s each on 8 vCPUs (AMD EPYC).", "rev-vdW-DF2 single point and bands with spin–orbit coupling in VASP, 2 runs (6 atoms): 329 to 517 s each on 16 vCPUs (AMD EPYC).", "rev-vdW-DF2 single points in VASP, 2 runs (6 atoms): 224 to 251 s each on 8 vCPUs (AMD EPYC).", "optB86b-vdW relaxation in VASP, 18 runs (3 to 6 atoms): 25 to 430 s each on 8 vCPUs (AMD EPYC, Intel Xeon).", "optB86b-vdW single point and bands in VASP, 2 runs (6 atoms): 90 to 110 s each on 8 vCPUs (AMD EPYC, Intel Xeon).", "optB86b-vdW single points in VASP, 2 runs (6 atoms): 292 to 314 s each on 8 vCPUs (AMD EPYC, Intel Xeon).", "LDA relaxation in VASP, 18 runs (3 to 6 atoms): 21 to 608 s each on 8 vCPUs (AMD EPYC, Intel Xeon).", "LDA single points in VASP (6 atoms): 164 s on 16 vCPUs (Intel Xeon).", "LDA single point and bands in VASP, 2 runs (6 atoms): 88 to 190 s each on 8 vCPUs (AMD EPYC).", "LDA single points in VASP, 2 runs (6 atoms): 213 to 228 s each on 8 vCPUs (AMD EPYC).", "HSE06-D3(BJ) single point in VASP, 4 runs (6 atoms): 462 to 1,301 s each on 32 vCPUs (AMD EPYC, Intel Xeon).", "r²SCAN+rVV10 single points with spin in VASP, 2 runs (6 atoms): 414 to 517 s each on 8 vCPUs (AMD EPYC).", "r²SCAN+rVV10 single points of the layers, together and alone, in VASP, 2 runs (6 atoms): 205 to 226 s each on 8 vCPUs (AMD EPYC)."]}